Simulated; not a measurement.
{"formula": "SmBi2O4I", "space_group": "P4/mmm", "property": "band gap under pressure", "method": {"name": "r²SCAN, from cells of slightly less and more volume with the shape and atoms relaxed, at 0 K", "program": "our DFT code", "known_error": "In our tests of r²SCAN on nine mostly stiff crystals without moments, the gap's dE/d ln V was on average 1.0 eV from the measured one and its dE/dP 7 meV per GPa, though a soft crystal's error per GPa can be many times that; none of those tests used our PAW files with 4f in the core."}, "notes": ["With 4f held in the core, the band edges are those of the other electrons, and the real crystal may have a 4f level between them.", "The slopes leave out spin–orbit coupling, which can change them.", "The remaining notes are on the crystal's structure and ground state.", "Sm is calculated as trivalent, with its 4f electrons held in the core, so their moment and levels are left out. Its PAW file is pslibrary's, regenerated with an added f projector that was set by agreement with VASP.", "Sm's empty 4f level may really lie below the conduction band, and narrow the gap.", "The gap in r²SCAN is typically 20 to 30% too narrow, by our tests.", "With spin–orbit coupling a gap in r²SCAN is usually too narrow, so it needn't be nearer the real one than the gap without."], "values": {"gap_slope_with_pressure_meV_per_GPa": 99.0, "gap_slope_with_log_volume_eV": -6.33, "least_direct_gap_slope_with_log_volume_eV": -6.98, "hydrostatic_bulk_modulus_GPa": 63.9}, "structure": {"cell": {"a": 3.951, "c": 9.713}, "sites": [["Sm", "1a", 0, 0, 0], ["Bi", "2h", 0.5, 0.5, 0.2569], ["O", "4i", 0, 0.5, 0.1466], ["I", "1b", 0, 0, 0.5]], "relaxed_in": "r²SCAN", "starting_structure": "a measured one from the Crystallography Open Database"}, "ground_state": {"method": "r²SCAN", "program": "Our DFT code, and our DFT code for spin–orbit coupling", "energy_above_hull_meV_per_atom": 0, "band_gap_eV": 1.69, "band_gap_with_spin_orbit_eV": 1.28, "magnetic_order_without_4f_moments": "none"}, "notes_on_the_results": {"notes": ["With 2% less and more volume (steps of 0.02 in ln V), and the shape and atoms relaxed, the pressure changes by +1.34 and −1.22 GPa, which is a bulk modulus of 63.9 GPa. Each 1% of volume changes a by 0.18% and c by 0.64%.", "The r²SCAN gap changes by +122 meV when squeezed and by −132 meV when stretched, so dE/d ln V is −6.33 eV and dE/dP is 99.0 meV per GPa.", "The least direct gap changes by +134 meV when squeezed and by −145 meV when stretched, so its dE/d ln V is −6.98 eV and its dE/dP is 109.2 meV per GPa.", "The remaining notes are on the crystal's structure and ground state.", "The earlier builds can't add it with PAW files that hold 4f electrons in the core. The two runs' gaps are 1.28 eV with the coupling and 1.69 eV without it, and the gap that is given adds that change to the ground state's own."]}, "run_times": {"this_property": ["Our DFT code, r²SCAN relaxation in a fixed cell, 5 runs (8 atoms, 256 k-points): from 10 s (1 step) to 23 s (4 steps) on 4 vCPUs (AMD EPYC), summing to 81 s.", "Our DFT code, r²SCAN single point with band energies, 3 runs (8 atoms, 64 k-points, bands at 24 k-points): 6 to 8 s each on 4 vCPUs (AMD EPYC), summing to 20 s.", "Together these used 6.7 vCPU-minutes."]}}